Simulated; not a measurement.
{"material": "amorphous Mg₂Sc₂O₅ on 4H-SiC", "family": "amorphous insulators on GaN and silicon carbide", "design": {"channel": "4H-SiC", "host": "Mg", "guest": "Sc", "share": 0.5, "nitrogen": 0}, "what": "one periodic stack of amorphous Mg₂Sc₂O₅ and 4H-SiC(0001), with two interfaces", "formula": "Mg24Sc24C120H24O72Si120", "method": "Quenched from the melt with the learned potential PET-MAD, and partly relaxed in r²SCAN with the channel's inner planes held. The barriers use this stack's line-up, HSE06 edges for the channel, and dielectric-dependent PBE0 edges for the vibrating glass. The channel is two mirrored halves, whose backs are capped with hydrogen and face each other across a gap.", "check_against_measurements": {"summary": "Barriers for holes were compared with 18 photoemission values from three groups, mostly of simple oxides on GaN. A change of insulator within one group's values was 0.63 eV off, against 1.03 eV for predicting no change, but among the metal oxides alone it was hardly better than predicting no change. Barriers for electrons failed the same check (1.6 eV off, no better than no change), and oxynitrides, the interface's own dipole and the other properties are unchecked.", "properties": {"barrier for holes": {"bar": "missed, with an error in a change of 0.63 eV, where 0.5 was allowed and predicting no change gives 1.03", "least_change_taken_as_resolved": "0.65 eV"}}, "failed": {"barrier for electrons": "an error in a change of 1.63 eV, against a bar of 0.50 and 1.60 for predicting no change"}}, "known_limit": "Against 12 measured cases on GaN and SiC, ten of this method's conduction edges were within about 0.8 eV, as often high as low. MgO's was about 3 eV too low, and that of an oxide of Al and Ti 1.5 eV too high. So a change in the barrier for electrons between insulators was no better than predicting none.", "caveats": ["By our own rule, a cell is partly crystallised if its cations' strongest Bragg peak is over half a perfect crystal's. Glassy ones have 0.15 to 0.4 of it, and some lie between.", "The hybrid's gaps of these glasses can miss those of real films by about 2 eV either way. Silica's is 9.9 eV against a measured 8.9 (Afanas'ev and Stesmans, 2000), and MgO's barriers on GaN are 2.3 eV for holes and 0.1 for electrons, against a measured 1.2 and 2.8 (Supardan and colleagues, 2019)."], "quench_ps": 13.8, "partly_crystallised": false, "strongest_bragg_peak_of_the_cations": 0.266, "barriers_ev": {"electrons": 0.775, "holes": 1.857}, "r2scan_gap_at_one_k_point_ev": 3.093, "largest_force_left_ev_angstrom": 0.032, "structure_from_learned_potential": {"lattice_angstrom": [[9.228, 5.328, 0.0], [-9.228, 5.328, 0.0], [0.0, 0.0, 46.34]], "sites_fractional": [["Si", 0.0014, 0.5029, 0.592], ["Si", 0.168, 0.836, 0.5927], ["Si", 0.0012, 0.0028, 0.5913], ["Si", 0.1673, 0.3364, 0.5912], ["Si", 0.3332, 0.6691, 0.5917], ["Si", 0.3354, 0.1688, 0.5913], ["Si", 0.5013, 0.5038, 0.5906], ["Si", 0.6678, 0.8364, 0.5906], ["Si", 0.4994, 0.0015, 0.5924], ["Si", 0.6667, 0.3357, 0.5914], ["Si", 0.8348, 0.6694, 0.5911], ["Si", 0.8359, 0.1712, 0.5916], ["C", 0.1673, 0.6697, 0.5786], ["C", 0.3335, 0.0015, 0.5784], ["C", 0.1684, 0.1693, 0.5782], ["C", 0.3337, 0.5031, 0.5779], ["C", 0.5, 0.8353, 0.5782], ["C", 0.5, 0.3353, 0.5777], ["C", 0.6685, 0.6698, 0.5775], ["C", 0.8347, 0.003, 0.5778], ["C", 0.6666, 0.1679, 0.5786], ["C", 0.8348, 0.5021, 0.5781], ["C", 0.0022, 0.836, 0.5783], ["C", 0.0015, 0.3372, 0.5778], ["Si", 0.1666, 0.6672, 0.5374], ["Si", 0.3332, 0.0001, 0.5373], ["Si", 0.167, 0.1671, 0.5371], ["Si", 0.3332, 0.5006, 0.537], ["Si", 0.4998, 0.8337, 0.5372], ["Si", 0.4998, 0.3334, 0.537], ["Si", 0.6671, 0.6672, 0.5369], ["Si", 0.8335, 0.0005, 0.537], ["Si", 0.6664, 0.1666, 0.5374], ["Si", 0.8337, 0.5003, 0.5372], ["Si", 0.0006, 0.8338, 0.5373], ["Si", 0.0001, 0.3341, 0.5371], ["C", 0.1667, 0.5, 0.5236], ["C", 0.3333, 0.8333, 0.5236], ["C", 0.1667, 1.0, 0.5236], ["C", 0.3333, 0.3333, 0.5236], ["C", 0.5, 0.6667, 0.5236], ["C", 0.5, 0.1667, 0.5236], ["C", 0.6667, 0.5, 0.5236], ["C", 0.8333, 0.8333, 0.5236], ["C", 0.6667, 1.0, 0.5236], ["C", 0.8333, 0.3333, 0.5236], ["C", 0.0, 0.6667, 0.5236], ["C", 0.0, 0.1667, 0.5236], ["Si", 0.1667, 0.5, 0.4827], ["Si", 0.3333, 0.8333, 0.4827], ["Si", 0.1667, 1.0, 0.4827], ["Si", 0.3333, 0.3333, 0.4827], ["Si", 0.5, 0.6667, 0.4827], ["Si", 0.5, 0.1667, 0.4827], ["Si", 0.6667, 0.5, 0.4827], ["Si", 0.8333, 0.8333, 0.4827], ["Si", 0.6667, 1.0, 0.4827], ["Si", 0.8333, 0.3333, 0.4827], ["Si", 0.0, 0.6667, 0.4827], ["Si", 0.0, 0.1667, 0.4827], ["C", 0.1667, 0.6667, 0.4691], ["C", 0.3333, 0.0, 0.4691], ["C", 0.1667, 0.1667, 0.4691], ["C", 0.3333, 0.5, 0.4691], ["C", 0.5, 0.8333, 0.4691], ["C", 0.5, 0.3333, 0.4691], ["C", 0.6667, 0.6667, 0.4691], ["C", 0.8333, 0.0, 0.4691], ["C", 0.6667, 0.1667, 0.4691], ["C", 0.8333, 0.5, 0.4691], ["C", 0.0, 0.8333, 0.4691], ["C", 0.0, 0.3333, 0.4691], ["Si", 0.1667, 0.6667, 0.4284], ["Si", 0.3333, 0.0, 0.4284], ["Si", 0.1667, 0.1667, 0.4284], ["Si", 0.3333, 0.5, 0.4284], ["Si", 0.5, 0.8333, 0.4284], ["Si", 0.5, 0.3333, 0.4284], ["Si", 0.6667, 0.6667, 0.4284], ["Si", 0.8333, 0.0, 0.4284], ["Si", 0.6667, 0.1667, 0.4284], ["Si", 0.8333, 0.5, 0.4284], ["Si", 0.0, 0.8333, 0.4284], ["Si", 0.0, 0.3333, 0.4284], ["C", 1.0, 0.5, 0.4149], ["C", 0.1667, 0.8333, 0.4149], ["C", 0.0, 0.0, 0.4149], ["C", 0.1667, 0.3333, 0.4149], ["C", 0.3333, 0.6667, 0.4149], ["C", 0.3333, 0.1667, 0.4149], ["C", 0.5, 0.5, 0.4149], ["C", 0.6667, 0.8333, 0.4149], ["C", 0.5, 1.0, 0.4149], ["C", 0.6667, 0.3333, 0.4149], ["C", 0.8333, 0.6667, 0.4149], ["C", 0.8333, 0.1667, 0.4149], ["Si", 1.0, 0.5, 0.374], ["Si", 0.1667, 0.8333, 0.374], ["Si", 0.0, 0.0, 0.374], ["Si", 0.1667, 0.3333, 0.374], ["Si", 0.3333, 0.6667, 0.374], ["Si", 0.3333, 0.1667, 0.374], ["Si", 0.5, 0.5, 0.374], ["Si", 0.6667, 0.8333, 0.374], ["Si", 0.5, 1.0, 0.374], ["Si", 0.6667, 0.3333, 0.374], ["Si", 0.8333, 0.6667, 0.374], ["Si", 0.8333, 0.1667, 0.374], ["C", 0.1667, 0.6667, 0.3604], ["C", 0.3333, 0.0, 0.3604], ["C", 0.1667, 0.1667, 0.3604], ["C", 0.3333, 0.5, 0.3604], ["C", 0.5, 0.8333, 0.3604], ["C", 0.5, 0.3333, 0.3604], ["C", 0.6667, 0.6667, 0.3604], ["C", 0.8333, 0.0, 0.3604], ["C", 0.6667, 0.1667, 0.3604], ["C", 0.8333, 0.5, 0.3604], ["C", 0.0, 0.8333, 0.3604], ["C", 0.0, 0.3333, 0.3604], ["H", 0.1667, 0.6667, 0.3373], ["H", 0.3333, 0.0, 0.3373], ["H", 0.1667, 0.1667, 0.3373], ["H", 0.3333, 0.5, 0.3373], ["H", 0.5, 0.8333, 0.3373], ["H", 0.5, 0.3333, 0.3373], ["H", 0.6667, 0.6667, 0.3373], ["H", 0.8333, 0.0, 0.3373], ["H", 0.6667, 0.1667, 0.3373], ["H", 0.8333, 0.5, 0.3373], ["H", 0.0, 0.8333, 0.3373], ["H", 0.0, 0.3333, 0.3373], ["Si", 0.0031, 0.5019, 0.0002], ["Si", 0.1685, 0.8364, 0.9997], ["Si", 0.0003, 0.0015, 0.9997], ["Si", 0.1677, 0.3337, 0.0], ["Si", 0.3351, 0.6694, 0.9998], ["Si", 0.3341, 0.1675, 0.0001], ["Si", 0.501, 0.5008, 0.9998], ["Si", 0.6642, 0.8345, 0.9998], ["Si", 0.5005, 0.9996, 0.9999], ["Si", 0.6695, 0.3331, 0.0009], ["Si", 0.8346, 0.6695, 1.0], ["Si", 0.8358, 0.1701, 0.9986], ["C", 0.1685, 0.6689, 0.0134], ["C", 0.3345, 0.0021, 0.0131], ["C", 0.1674, 0.1673, 0.0132], ["C", 0.334, 0.5009, 0.0131], ["C", 0.4994, 0.8336, 0.014], ["C", 0.5012, 0.3342, 0.0134], ["C", 0.667, 0.6676, 0.013], ["C", 0.8337, 0.0017, 0.0127], ["C", 0.6685, 0.1664, 0.0136], ["C", 0.8356, 0.5025, 0.0132], ["C", 0.0009, 0.8357, 0.0135], ["C", 0.0021, 0.3348, 0.0133], ["Si", 0.1671, 0.6672, 0.0542], ["Si", 0.3335, 0.0004, 0.0542], ["Si", 0.1666, 0.1666, 0.0543], ["Si", 0.3334, 0.5003, 0.0542], ["Si", 0.4998, 0.8334, 0.0545], ["Si", 0.5, 0.3333, 0.0543], ["Si", 0.6667, 0.6668, 0.0541], ["Si", 0.8333, 0.0004, 0.0539], ["Si", 0.6671, 0.1663, 0.0543], ["Si", 0.8339, 0.5006, 0.0543], ["Si", 0.0001, 0.8338, 0.0543], ["Si", 0.0002, 0.3334, 0.0542], ["C", 0.1667, 0.5, 0.0678], ["C", 0.3333, 0.8333, 0.0678], ["C", 0.1667, 1.0, 0.0678], ["C", 0.3333, 0.3333, 0.0678], ["C", 0.5, 0.6667, 0.0678], ["C", 0.5, 0.1667, 0.0678], ["C", 0.6667, 0.5, 0.0678], ["C", 0.8333, 0.8333, 0.0678], ["C", 0.6667, 1.0, 0.0678], ["C", 0.8333, 0.3333, 0.0678], ["C", 0.0, 0.6667, 0.0678], ["C", 0.0, 0.1667, 0.0678], ["Si", 0.1667, 0.5, 0.1087], ["Si", 0.3333, 0.8333, 0.1087], ["Si", 0.1667, 1.0, 0.1087], ["Si", 0.3333, 0.3333, 0.1087], ["Si", 0.5, 0.6667, 0.1087], ["Si", 0.5, 0.1667, 0.1087], ["Si", 0.6667, 0.5, 0.1087], ["Si", 0.8333, 0.8333, 0.1087], ["Si", 0.6667, 1.0, 0.1087], ["Si", 0.8333, 0.3333, 0.1087], ["Si", 0.0, 0.6667, 0.1087], ["Si", 0.0, 0.1667, 0.1087], ["C", 0.1667, 0.6667, 0.1223], ["C", 0.3333, 0.0, 0.1223], ["C", 0.1667, 0.1667, 0.1223], ["C", 0.3333, 0.5, 0.1223], ["C", 0.5, 0.8333, 0.1223], ["C", 0.5, 0.3333, 0.1223], ["C", 0.6667, 0.6667, 0.1223], ["C", 0.8333, 0.0, 0.1223], ["C", 0.6667, 0.1667, 0.1223], ["C", 0.8333, 0.5, 0.1223], ["C", 0.0, 0.8333, 0.1223], ["C", 0.0, 0.3333, 0.1223], ["Si", 0.1667, 0.6667, 0.163], ["Si", 0.3333, 0.0, 0.163], ["Si", 0.1667, 0.1667, 0.163], ["Si", 0.3333, 0.5, 0.163], ["Si", 0.5, 0.8333, 0.163], ["Si", 0.5, 0.3333, 0.163], ["Si", 0.6667, 0.6667, 0.163], ["Si", 0.8333, 0.0, 0.163], ["Si", 0.6667, 0.1667, 0.163], ["Si", 0.8333, 0.5, 0.163], ["Si", 0.0, 0.8333, 0.163], ["Si", 0.0, 0.3333, 0.163], ["C", 1.0, 0.5, 0.1765], ["C", 0.1667, 0.8333, 0.1765], ["C", 0.0, 0.0, 0.1765], ["C", 0.1667, 0.3333, 0.1765], ["C", 0.3333, 0.6667, 0.1765], ["C", 0.3333, 0.1667, 0.1765], ["C", 0.5, 0.5, 0.1765], ["C", 0.6667, 0.8333, 0.1765], ["C", 0.5, 1.0, 0.1765], ["C", 0.6667, 0.3333, 0.1765], ["C", 0.8333, 0.6667, 0.1765], ["C", 0.8333, 0.1667, 0.1765], ["Si", 1.0, 0.5, 0.2173], ["Si", 0.1667, 0.8333, 0.2173], ["Si", 0.0, 0.0, 0.2173], ["Si", 0.1667, 0.3333, 0.2173], ["Si", 0.3333, 0.6667, 0.2173], ["Si", 0.3333, 0.1667, 0.2173], ["Si", 0.5, 0.5, 0.2173], ["Si", 0.6667, 0.8333, 0.2173], ["Si", 0.5, 1.0, 0.2173], ["Si", 0.6667, 0.3333, 0.2173], ["Si", 0.8333, 0.6667, 0.2173], ["Si", 0.8333, 0.1667, 0.2173], ["C", 0.1667, 0.6667, 0.2309], ["C", 0.3333, 0.0, 0.2309], ["C", 0.1667, 0.1667, 0.2309], ["C", 0.3333, 0.5, 0.2309], ["C", 0.5, 0.8333, 0.2309], ["C", 0.5, 0.3333, 0.2309], ["C", 0.6667, 0.6667, 0.2309], ["C", 0.8333, 0.0, 0.2309], ["C", 0.6667, 0.1667, 0.2309], ["C", 0.8333, 0.5, 0.2309], ["C", 0.0, 0.8333, 0.2309], ["C", 0.0, 0.3333, 0.2309], ["H", 0.1667, 0.6667, 0.254], ["H", 0.3333, 0.0, 0.254], ["H", 0.1667, 0.1667, 0.254], ["H", 0.3333, 0.5, 0.254], ["H", 0.5, 0.8333, 0.254], ["H", 0.5, 0.3333, 0.254], ["H", 0.6667, 0.6667, 0.254], ["H", 0.8333, 0.0, 0.254], ["H", 0.6667, 0.1667, 0.254], ["H", 0.8333, 0.5, 0.254], ["H", 0.0, 0.8333, 0.254], ["H", 0.0, 0.3333, 0.254], ["O", 0.0509, 0.5238, 0.8558], ["O", 0.6592, 0.9706, 0.6799], ["O", 0.1135, 0.6218, 0.7265], ["Sc", 0.5015, 0.8372, 0.6542], ["Mg", 0.8203, 0.84, 0.945], ["Sc", 0.7983, 0.5132, 0.7706], ["O", 0.7, 0.3317, 0.8591], ["O", 0.0161, 0.9901, 0.8468], ["Mg", 0.055, 0.639, 0.8243], ["O", 0.0025, 0.5043, 0.6278], ["O", 0.6878, 0.3826, 0.8021], ["O", 0.8895, 0.3527, 0.905], ["Mg", 0.8454, 0.1273, 0.7515], ["Mg", 0.9343, 0.6168, 0.7159], ["O", 0.6268, 0.6721, 0.7309], ["O", 0.3439, 0.672, 0.9642], ["O", 0.4865, 0.991, 0.6278], ["Sc", 0.5046, 0.5085, 0.7021], ["Sc", 0.7227, 0.1841, 0.8867], ["O", 0.3317, 0.174, 0.9637], ["O", 0.9215, 0.7201, 0.7526], ["Sc", 0.366, 0.481, 0.8789], ["O", 0.5781, 0.2351, 0.9118], ["O", 0.6591, 0.8326, 0.9647], ["Mg", 0.5069, 0.3474, 0.6491], ["O", 0.0046, 0.164, 0.6757], ["O", 0.8889, 0.6675, 0.843], ["Mg", 0.6592, 0.1524, 0.9442], ["Mg", 0.9996, 0.0077, 0.7014], ["Mg", 0.9955, 0.3343, 0.6545], ["O", 0.5034, 0.5101, 0.6258], ["O", 0.0029, 0.0059, 0.6268], ["O", 0.5136, 0.6665, 0.6752], ["Sc", 0.5105, 0.327, 0.942], ["O", 0.1665, 0.33, 0.964], ["O", 0.8422, 0.1874, 0.9634], ["Mg", 0.3356, 0.5055, 0.6507], ["Sc", 0.1612, 0.6663, 0.6599], ["Mg", 0.0468, 0.3572, 0.8745], ["O", 0.2011, 0.3307, 0.8578], ["O", 0.6908, 0.8855, 0.8466], ["O", 0.6585, 0.4997, 0.6745], ["Mg", 0.9947, 0.8533, 0.8162], ["Sc", 0.4589, 0.61, 0.7638], ["Mg", 0.1864, 0.1453, 0.8646], ["O", 0.3547, 0.8918, 0.7499], ["O", 0.1634, 0.8338, 0.9646], ["O", 0.3414, 0.1706, 0.6276], ["O", 0.8591, 0.9677, 0.7319], ["Sc", 0.1637, 0.1528, 0.9378], ["O", 0.3499, 0.4738, 0.7304], ["O", 0.3406, 0.8419, 0.6779], ["O", 0.6352, 0.6113, 0.7916], ["Sc", 0.8752, 0.0507, 0.8298], ["Sc", 0.8293, 0.0162, 0.6531], ["O", 0.5319, 0.4819, 0.8586], ["O", 0.1708, 0.8373, 0.8094], ["Mg", 0.0026, 0.3512, 0.94], ["O", 0.8563, 0.194, 0.8552], ["O", 0.667, 0.3252, 0.9657], ["O", 0.3524, 0.3506, 0.673], ["O", 0.5824, 0.8219, 0.7748], ["Sc", 0.1818, 0.7181, 0.7643], ["Sc", 0.3418, 0.5176, 0.9387], ["O", 0.8486, 0.1771, 0.6266], ["Mg", 0.5072, 0.842, 0.9405], ["Sc", 0.8227, 0.4905, 0.6541], ["Sc", 0.5054, 0.2928, 0.8754], ["Mg", 0.6914, 0.8367, 0.7039], ["O", 0.6679, 0.8386, 0.6265], ["O", 0.6369, 0.0018, 0.9109], ["O", 0.1693, 0.3396, 0.6267], ["O", 0.9861, 0.5396, 0.7877], ["O", 0.3314, 0.6687, 0.6277], ["Sc", 0.9585, 0.8521, 0.8825], ["Sc", 0.7267, 0.237, 0.8184], ["O", 0.0074, 0.5062, 0.9645], ["Sc", 0.0095, 0.6741, 0.944], ["O", 0.758, 0.4347, 0.7313], ["O", 0.3889, 0.3484, 0.91], ["O", 0.1681, 0.837, 0.6287], ["Mg", 0.6509, 0.7859, 0.8109], ["O", 0.0118, 0.3102, 0.7421], ["O", 0.4945, 0.4909, 0.9641], ["O", 0.5422, 0.0621, 0.8092], ["O", 0.1707, 0.4959, 0.6751], ["O", 0.1727, 0.4164, 0.9118], ["O", 0.8406, 0.8505, 0.6751], ["O", 0.8438, 0.6814, 0.9641], ["O", 0.5036, 0.9945, 0.965], ["Mg", 0.6762, 0.6732, 0.6502], ["O", 0.3559, 0.1328, 0.8534], ["O", 0.6631, 0.3439, 0.6263], ["O", 0.8359, 0.673, 0.6266], ["O", 0.7974, 0.8261, 0.9042], ["O", 0.8472, 0.3508, 0.6781], ["Mg", 0.4544, 0.9696, 0.7134], ["O", 0.001, 0.0045, 0.9637], ["Sc", 0.6954, 0.2577, 0.7076], ["Mg", 0.6722, 0.5222, 0.8274], ["Mg", 0.9981, 0.8375, 0.6521], ["Sc", 0.3446, 0.017, 0.6586], ["O", 0.8618, 0.9045, 0.7979], ["Mg", 0.0464, 0.3949, 0.7806], ["Sc", 0.8927, 0.5183, 0.8758], ["O", 0.2551, 0.5759, 0.7748], ["O", 0.4935, 0.1438, 0.6877], ["Sc", 0.1786, 0.185, 0.6545], ["O", 0.9817, 0.6917, 0.9027], ["O", 0.6521, 0.0965, 0.7367], ["O", 0.1117, 0.0429, 0.9027], ["Mg", 0.6395, 0.8418, 0.8875], ["Mg", 0.5346, 0.9762, 0.7713], ["O", 0.1589, 0.0093, 0.6764], ["Sc", 0.1614, 0.466, 0.7198], ["Mg", 0.351, 0.008, 0.8226], ["O", 0.4593, 0.6709, 0.9075], ["O", 0.9871, 0.6698, 0.6751], ["Sc", 0.7913, 0.8014, 0.7595], ["O", 0.8713, 0.195, 0.7955]]}, "structure_after_r2scan": {"lattice_angstrom": [[9.228, 5.328, 0.0], [-9.228, 5.328, 0.0], [0.0, 0.0, 46.34]], "sites_fractional": [["Si", 0.9993, 0.4994, 0.5917], ["Si", 0.1662, 0.8326, 0.5927], ["Si", 0.9995, 0.9994, 0.5913], ["Si", 0.1657, 0.3329, 0.591], ["Si", 0.3318, 0.6661, 0.5917], ["Si", 0.3339, 0.1654, 0.5913], ["Si", 0.4997, 0.5013, 0.5904], ["Si", 0.6663, 0.8335, 0.5907], ["Si", 0.4979, 0.9986, 0.5925], ["Si", 0.6652, 0.3327, 0.5912], ["Si", 0.8331, 0.666, 0.5913], ["Si", 0.8343, 0.1677, 0.5914], ["C", 0.166, 0.6668, 0.5785], ["C", 0.3323, 0.9987, 0.5784], ["C", 0.167, 0.1662, 0.5782], ["C", 0.3322, 0.5003, 0.5778], ["C", 0.4989, 0.8328, 0.5782], ["C", 0.4986, 0.3329, 0.5777], ["C", 0.6673, 0.6673, 0.5776], ["C", 0.8333, 0.0, 0.5778], ["C", 0.6654, 0.1652, 0.5786], ["C", 0.8332, 0.4994, 0.578], ["C", 0.0005, 0.833, 0.5783], ["C", 0.0001, 0.3341, 0.5777], ["Si", 0.1664, 0.6667, 0.5374], ["Si", 0.333, 0.9995, 0.5374], ["Si", 0.1668, 0.1665, 0.5372], ["Si", 0.3329, 0.5001, 0.537], ["Si", 0.4996, 0.8333, 0.5373], ["Si", 0.4995, 0.333, 0.537], ["Si", 0.667, 0.6669, 0.5369], ["Si", 0.8333, 0.9999, 0.5371], ["Si", 0.6662, 0.1661, 0.5375], ["Si", 0.8334, 0.4998, 0.5372], ["Si", 0.0003, 0.8332, 0.5374], ["Si", 0.9999, 0.3336, 0.5371], ["C", 0.1667, 0.5, 0.5236], ["C", 0.3333, 0.8333, 0.5236], ["C", 0.1667, 1.0, 0.5236], ["C", 0.3333, 0.3333, 0.5236], ["C", 0.5, 0.6667, 0.5236], ["C", 0.5, 0.1667, 0.5236], ["C", 0.6667, 0.5, 0.5236], ["C", 0.8333, 0.8333, 0.5236], ["C", 0.6667, 1.0, 0.5236], ["C", 0.8333, 0.3333, 0.5236], ["C", 0.0, 0.6667, 0.5236], ["C", 0.0, 0.1667, 0.5236], ["Si", 0.1667, 0.5, 0.4827], ["Si", 0.3333, 0.8333, 0.4827], ["Si", 0.1667, 1.0, 0.4827], ["Si", 0.3333, 0.3333, 0.4827], ["Si", 0.5, 0.6667, 0.4827], ["Si", 0.5, 0.1667, 0.4827], ["Si", 0.6667, 0.5, 0.4827], ["Si", 0.8333, 0.8333, 0.4827], ["Si", 0.6667, 1.0, 0.4827], ["Si", 0.8333, 0.3333, 0.4827], ["Si", 0.0, 0.6667, 0.4827], ["Si", 0.0, 0.1667, 0.4827], ["C", 0.1667, 0.6667, 0.4691], ["C", 0.3333, 0.0, 0.4691], ["C", 0.1667, 0.1667, 0.4691], ["C", 0.3333, 0.5, 0.4691], ["C", 0.5, 0.8333, 0.4691], ["C", 0.5, 0.3333, 0.4691], ["C", 0.6667, 0.6667, 0.4691], ["C", 0.8333, 0.0, 0.4691], ["C", 0.6667, 0.1667, 0.4691], ["C", 0.8333, 0.5, 0.4691], ["C", 0.0, 0.8333, 0.4691], ["C", 0.0, 0.3333, 0.4691], ["Si", 0.1667, 0.6667, 0.4284], ["Si", 0.3333, 0.0, 0.4284], ["Si", 0.1667, 0.1667, 0.4284], ["Si", 0.3333, 0.5, 0.4284], ["Si", 0.5, 0.8333, 0.4284], ["Si", 0.5, 0.3333, 0.4284], ["Si", 0.6667, 0.6667, 0.4284], ["Si", 0.8333, 0.0, 0.4284], ["Si", 0.6667, 0.1667, 0.4284], ["Si", 0.8333, 0.5, 0.4284], ["Si", 0.0, 0.8333, 0.4284], ["Si", 0.0, 0.3333, 0.4284], ["C", 1.0, 0.5, 0.4149], ["C", 0.1667, 0.8333, 0.4149], ["C", 0.0, 0.0, 0.4149], ["C", 0.1667, 0.3333, 0.4149], ["C", 0.3333, 0.6667, 0.4149], ["C", 0.3333, 0.1667, 0.4149], ["C", 0.5, 0.5, 0.4149], ["C", 0.6667, 0.8333, 0.4149], ["C", 0.5, 1.0, 0.4149], ["C", 0.6667, 0.3333, 0.4149], ["C", 0.8333, 0.6667, 0.4149], ["C", 0.8333, 0.1667, 0.4149], ["Si", 1.0, 0.5, 0.374], ["Si", 0.1667, 0.8333, 0.374], ["Si", 0.0, 0.0, 0.374], ["Si", 0.1667, 0.3333, 0.374], ["Si", 0.3333, 0.6667, 0.374], ["Si", 0.3333, 0.1667, 0.374], ["Si", 0.5, 0.5, 0.374], ["Si", 0.6667, 0.8333, 0.374], ["Si", 0.5, 1.0, 0.374], ["Si", 0.6667, 0.3333, 0.374], ["Si", 0.8333, 0.6667, 0.374], ["Si", 0.8333, 0.1667, 0.374], ["C", 0.1667, 0.6667, 0.3604], ["C", 0.3333, 0.0, 0.3604], ["C", 0.1667, 0.1667, 0.3604], ["C", 0.3333, 0.5, 0.3604], ["C", 0.5, 0.8333, 0.3604], ["C", 0.5, 0.3333, 0.3604], ["C", 0.6667, 0.6667, 0.3604], ["C", 0.8333, 0.0, 0.3604], ["C", 0.6667, 0.1667, 0.3604], ["C", 0.8333, 0.5, 0.3604], ["C", 0.0, 0.8333, 0.3604], ["C", 0.0, 0.3333, 0.3604], ["H", 0.1667, 0.6667, 0.3373], ["H", 0.3333, 0.0, 0.3373], ["H", 0.1667, 0.1667, 0.3373], ["H", 0.3333, 0.5, 0.3373], ["H", 0.5, 0.8333, 0.3373], ["H", 0.5, 0.3333, 0.3373], ["H", 0.6667, 0.6667, 0.3373], ["H", 0.8333, 0.0, 0.3373], ["H", 0.6667, 0.1667, 0.3373], ["H", 0.8333, 0.5, 0.3373], ["H", 0.0, 0.8333, 0.3373], ["H", 0.0, 0.3333, 0.3373], ["Si", 0.0018, 0.4992, 0.0002], ["Si", 0.1671, 0.8339, 0.9994], ["Si", 0.0001, 0.0013, 0.9993], ["Si", 0.1664, 0.3318, 0.0006], ["Si", 0.3339, 0.6674, 0.9996], ["Si", 0.331, 0.1648, 0.9999], ["Si", 0.4992, 0.4984, 0.9993], ["Si", 0.6638, 0.8331, 1.0], ["Si", 0.5001, 0.0001, 0.0001], ["Si", 0.6685, 0.3328, 0.001], ["Si", 0.8341, 0.6686, 0.0001], ["Si", 0.834, 0.1671, 0.9994], ["C", 0.1675, 0.6668, 0.0132], ["C", 0.333, 0.0002, 0.0131], ["C", 0.1663, 0.1659, 0.0135], ["C", 0.3337, 0.5, 0.013], ["C", 0.4985, 0.8329, 0.0138], ["C", 0.4995, 0.3323, 0.0131], ["C", 0.6656, 0.6656, 0.0129], ["C", 0.833, 0.9998, 0.013], ["C", 0.6677, 0.1663, 0.0139], ["C", 0.8351, 0.5015, 0.0132], ["C", 0.0006, 0.835, 0.0134], ["C", 0.0006, 0.333, 0.0136], ["Si", 0.167, 0.6667, 0.0541], ["Si", 0.3331, 0.9999, 0.0541], ["Si", 0.1663, 0.1661, 0.0543], ["Si", 0.3335, 0.5002, 0.0541], ["Si", 0.4996, 0.8331, 0.0543], ["Si", 0.4996, 0.333, 0.0542], ["Si", 0.6663, 0.6662, 0.054], ["Si", 0.8332, 1.0, 0.0539], ["Si", 0.6669, 0.1663, 0.0543], ["Si", 0.8338, 0.5004, 0.0542], ["Si", 0.0001, 0.8338, 0.0541], ["Si", 0.9999, 0.3332, 0.0543], ["C", 0.1667, 0.5, 0.0678], ["C", 0.3333, 0.8333, 0.0678], ["C", 0.1667, 1.0, 0.0678], ["C", 0.3333, 0.3333, 0.0678], ["C", 0.5, 0.6667, 0.0678], ["C", 0.5, 0.1667, 0.0678], ["C", 0.6667, 0.5, 0.0678], ["C", 0.8333, 0.8333, 0.0678], ["C", 0.6667, 1.0, 0.0678], ["C", 0.8333, 0.3333, 0.0678], ["C", 0.0, 0.6667, 0.0678], ["C", 0.0, 0.1667, 0.0678], ["Si", 0.1667, 0.5, 0.1087], ["Si", 0.3333, 0.8333, 0.1087], ["Si", 0.1667, 1.0, 0.1087], ["Si", 0.3333, 0.3333, 0.1087], ["Si", 0.5, 0.6667, 0.1087], ["Si", 0.5, 0.1667, 0.1087], ["Si", 0.6667, 0.5, 0.1087], ["Si", 0.8333, 0.8333, 0.1087], ["Si", 0.6667, 1.0, 0.1087], ["Si", 0.8333, 0.3333, 0.1087], ["Si", 0.0, 0.6667, 0.1087], ["Si", 0.0, 0.1667, 0.1087], ["C", 0.1667, 0.6667, 0.1223], ["C", 0.3333, 0.0, 0.1223], ["C", 0.1667, 0.1667, 0.1223], ["C", 0.3333, 0.5, 0.1223], ["C", 0.5, 0.8333, 0.1223], ["C", 0.5, 0.3333, 0.1223], ["C", 0.6667, 0.6667, 0.1223], ["C", 0.8333, 0.0, 0.1223], ["C", 0.6667, 0.1667, 0.1223], ["C", 0.8333, 0.5, 0.1223], ["C", 0.0, 0.8333, 0.1223], ["C", 0.0, 0.3333, 0.1223], ["Si", 0.1667, 0.6667, 0.163], ["Si", 0.3333, 0.0, 0.163], ["Si", 0.1667, 0.1667, 0.163], ["Si", 0.3333, 0.5, 0.163], ["Si", 0.5, 0.8333, 0.163], ["Si", 0.5, 0.3333, 0.163], ["Si", 0.6667, 0.6667, 0.163], ["Si", 0.8333, 0.0, 0.163], ["Si", 0.6667, 0.1667, 0.163], ["Si", 0.8333, 0.5, 0.163], ["Si", 0.0, 0.8333, 0.163], ["Si", 0.0, 0.3333, 0.163], ["C", 1.0, 0.5, 0.1765], ["C", 0.1667, 0.8333, 0.1765], ["C", 0.0, 0.0, 0.1765], ["C", 0.1667, 0.3333, 0.1765], ["C", 0.3333, 0.6667, 0.1765], ["C", 0.3333, 0.1667, 0.1765], ["C", 0.5, 0.5, 0.1765], ["C", 0.6667, 0.8333, 0.1765], ["C", 0.5, 1.0, 0.1765], ["C", 0.6667, 0.3333, 0.1765], ["C", 0.8333, 0.6667, 0.1765], ["C", 0.8333, 0.1667, 0.1765], ["Si", 1.0, 0.5, 0.2173], ["Si", 0.1667, 0.8333, 0.2173], ["Si", 0.0, 0.0, 0.2173], ["Si", 0.1667, 0.3333, 0.2173], ["Si", 0.3333, 0.6667, 0.2173], ["Si", 0.3333, 0.1667, 0.2173], ["Si", 0.5, 0.5, 0.2173], ["Si", 0.6667, 0.8333, 0.2173], ["Si", 0.5, 1.0, 0.2173], ["Si", 0.6667, 0.3333, 0.2173], ["Si", 0.8333, 0.6667, 0.2173], ["Si", 0.8333, 0.1667, 0.2173], ["C", 0.1667, 0.6667, 0.2309], ["C", 0.3333, 0.0, 0.2309], ["C", 0.1667, 0.1667, 0.2309], ["C", 0.3333, 0.5, 0.2309], ["C", 0.5, 0.8333, 0.2309], ["C", 0.5, 0.3333, 0.2309], ["C", 0.6667, 0.6667, 0.2309], ["C", 0.8333, 0.0, 0.2309], ["C", 0.6667, 0.1667, 0.2309], ["C", 0.8333, 0.5, 0.2309], ["C", 0.0, 0.8333, 0.2309], ["C", 0.0, 0.3333, 0.2309], ["H", 0.1667, 0.6667, 0.254], ["H", 0.3333, 0.0, 0.254], ["H", 0.1667, 0.1667, 0.254], ["H", 0.3333, 0.5, 0.254], ["H", 0.5, 0.8333, 0.254], ["H", 0.5, 0.3333, 0.254], ["H", 0.6667, 0.6667, 0.254], ["H", 0.8333, 0.0, 0.254], ["H", 0.6667, 0.1667, 0.254], ["H", 0.8333, 0.5, 0.254], ["H", 0.0, 0.8333, 0.254], ["H", 0.0, 0.3333, 0.254], ["O", 0.0334, 0.4848, 0.8576], ["O", 0.6608, 0.9669, 0.6799], ["O", 0.1006, 0.5842, 0.7284], ["Sc", 0.4998, 0.8323, 0.6544], ["Mg", 0.8213, 0.8408, 0.9454], ["Sc", 0.7856, 0.4722, 0.7701], ["O", 0.6836, 0.2937, 0.859], ["O", 0.9995, 0.9498, 0.847], ["Mg", 0.0367, 0.5941, 0.8251], ["O", 0.9981, 0.4985, 0.6275], ["O", 0.6708, 0.3412, 0.8014], ["O", 0.8714, 0.3146, 0.9062], ["Mg", 0.8316, 0.0943, 0.7527], ["Mg", 0.925, 0.5821, 0.7161], ["O", 0.6152, 0.6519, 0.7307], ["O", 0.3427, 0.6677, 0.9637], ["O", 0.4841, 0.9858, 0.6279], ["Sc", 0.4961, 0.4957, 0.7014], ["Sc", 0.7059, 0.1479, 0.8867], ["O", 0.3252, 0.1695, 0.9638], ["O", 0.9039, 0.6794, 0.7533], ["Sc", 0.3465, 0.4387, 0.8787], ["O", 0.5718, 0.2166, 0.9127], ["O", 0.6582, 0.8305, 0.9649], ["Mg", 0.503, 0.345, 0.6477], ["O", 0.0026, 0.1577, 0.6764], ["O", 0.868, 0.6209, 0.8424], ["Mg", 0.6655, 0.1597, 0.9449], ["Mg", 0.9938, 0.9954, 0.7016], ["Mg", 0.9926, 0.3274, 0.6531], ["O", 0.5007, 0.5071, 0.6256], ["O", 0.0007, 0.0001, 0.6269], ["O", 0.5102, 0.6607, 0.6753], ["Sc", 0.5033, 0.3149, 0.942], ["O", 0.1645, 0.3283, 0.9649], ["O", 0.8381, 0.1791, 0.9642], ["Mg", 0.3321, 0.4997, 0.6501], ["Sc", 0.1571, 0.6573, 0.6588], ["Mg", 0.0272, 0.3148, 0.8753], ["O", 0.1804, 0.2898, 0.8573], ["O", 0.6757, 0.8459, 0.847], ["O", 0.6535, 0.4925, 0.6742], ["Mg", 0.9747, 0.808, 0.8172], ["Sc", 0.4444, 0.579, 0.7644], ["Mg", 0.1697, 0.1067, 0.8645], ["O", 0.3371, 0.8608, 0.752], ["O", 0.1602, 0.8259, 0.9644], ["O", 0.3386, 0.1648, 0.6276], ["O", 0.8526, 0.9403, 0.7328], ["Sc", 0.1615, 0.1551, 0.9352], ["O", 0.3362, 0.4539, 0.7295], ["O", 0.3348, 0.8311, 0.678], ["O", 0.6125, 0.5702, 0.7914], ["Sc", 0.8587, 0.0112, 0.8301], ["Sc", 0.8279, 0.0093, 0.653], ["O", 0.5125, 0.4384, 0.8584], ["O", 0.1534, 0.7938, 0.8103], ["Mg", 0.9953, 0.336, 0.9411], ["O", 0.8394, 0.1549, 0.8557], ["O", 0.6661, 0.3265, 0.9657], ["O", 0.3477, 0.3427, 0.6724], ["O", 0.5684, 0.7886, 0.7757], ["Sc", 0.1687, 0.6807, 0.7663], ["Sc", 0.3323, 0.5059, 0.9392], ["O", 0.8465, 0.1702, 0.6264], ["Mg", 0.5052, 0.8439, 0.9431], ["Sc", 0.8173, 0.4803, 0.6543], ["Sc", 0.4886, 0.2537, 0.8758], ["Mg", 0.6843, 0.8237, 0.7042], ["O", 0.6658, 0.8342, 0.6266], ["O", 0.6167, 0.9671, 0.9098], ["O", 0.1664, 0.3329, 0.6265], ["O", 0.9713, 0.4977, 0.7882], ["O", 0.3298, 0.6643, 0.6276], ["Sc", 0.9416, 0.8235, 0.884], ["Sc", 0.7132, 0.2003, 0.819], ["O", 0.005, 0.4996, 0.9642], ["Sc", 0.0037, 0.666, 0.9443], ["O", 0.7496, 0.3951, 0.7309], ["O", 0.3701, 0.308, 0.9096], ["O", 0.1649, 0.8305, 0.6287], ["Mg", 0.6341, 0.7456, 0.8113], ["O", 0.0008, 0.2741, 0.742], ["O", 0.488, 0.4838, 0.9633], ["O", 0.5283, 0.0232, 0.8108], ["O", 0.1659, 0.4872, 0.6742], ["O", 0.1564, 0.3668, 0.9127], ["O", 0.8365, 0.842, 0.675], ["O", 0.8429, 0.6793, 0.9643], ["O", 0.5066, 0.0003, 0.9652], ["Mg", 0.6735, 0.6674, 0.6502], ["O", 0.3376, 0.0886, 0.8546], ["O", 0.6596, 0.3383, 0.6262], ["O", 0.8332, 0.6664, 0.6268], ["O", 0.7803, 0.7973, 0.9055], ["O", 0.8438, 0.3392, 0.6778], ["Mg", 0.4295, 0.9462, 0.7156], ["O", 0.0008, 0.0065, 0.9635], ["Sc", 0.6905, 0.2198, 0.7065], ["Mg", 0.6518, 0.4781, 0.8267], ["Mg", 0.9946, 0.8276, 0.6524], ["Sc", 0.3417, 0.009, 0.6587], ["O", 0.8451, 0.863, 0.7985], ["Mg", 0.0382, 0.3596, 0.7806], ["Sc", 0.8751, 0.4833, 0.8767], ["O", 0.2458, 0.5444, 0.7784], ["O", 0.4855, 0.1238, 0.6896], ["Sc", 0.174, 0.1762, 0.6542], ["O", 0.9656, 0.6613, 0.9027], ["O", 0.637, 0.0599, 0.7374], ["O", 0.0907, 0.0164, 0.9035], ["Mg", 0.6182, 0.8025, 0.8878], ["Mg", 0.5208, 0.9417, 0.7722], ["O", 0.1555, 0.0005, 0.6763], ["Sc", 0.1429, 0.4297, 0.7176], ["Mg", 0.3349, 0.9641, 0.8238], ["O", 0.4353, 0.6278, 0.9045], ["O", 0.984, 0.6574, 0.6759], ["Sc", 0.7794, 0.7677, 0.7593], ["O", 0.8582, 0.1575, 0.796]]}, "definitions": "The barrier for holes is the channel's valence edge less the insulator's, and that for electrons is the insulator's conduction edge less the channel's. By our own rule, the glass's valence edge passes over one filled level for every 20 anions, which in oxides usually puts it 0.2 to 0.7 eV under the highest, and with nitrogen can put it further. Its conduction edge passes over up to as many empty levels that are spread over fewer than ten atoms.", "run_times": ["r²SCAN and HSE06 on the channel's crystal (8 atoms): 8 s on 16 vCPUs (Intel Xeon).", "melt, quench and vibrations of the glass with PET-MAD, 6 runs (117 atoms): 1,901 to 2,045 s each on 4 vCPUs (AMD EPYC).", "r²SCAN relaxation of the glass in the DFT code, 6 runs (117 atoms): 92 to 457 s each on 16 vCPUs (AMD EPYC, Intel Xeon).", "levels of the glass in the DFT code, once with HSE06 and twice with dielectric-dependent PBE0, 6 runs (117 atoms): 309 to 605 s each on 16 vCPUs (AMD EPYC, Intel Xeon).", "melt and quench of the insulator on the channel with PET-MAD, 10 runs (288 atoms): 1,220 to 2,086 s each on 16 vCPUs (AMD EPYC, Intel Xeon).", "r²SCAN relaxation of the stack in the DFT code, 10 runs (384 atoms): 201 to 552 s each on 16 vCPUs (Intel Xeon)."]}